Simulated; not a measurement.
{"formula": "TaAs", "space_group": "I4_1md", "property": "lattice thermal conductivity", "of": {"temperature_K": 600}, "method": {"name": "the phonons' Boltzmann equation with three-phonon, four-phonon and isotope scattering but none by electrons, and wave-like tunnelling between branches, on forces from r²SCAN", "program": "Our DFT code, phono3py 4.13 and FourPhonon 1.3, with our own scripts for the force constants", "known_error": "In our test of r²SCAN near 300 K on 44 crystals that are bonded in three dimensions, it lay typically 13% above single crystals' measured values and 50% above polycrystals', and one in ten was off by a factor of 2. None of those was a metal or a magnet, or held hydrogen."}, "notes": ["The conductivity is a mean over directions, for the perfect lattice as it is at 0 K, whether or not that survives to this temperature.", "The force constants were fitted to the forces in 128 randomly displaced supercells, without the long-range forces of Born charges, which need a gap.", "In r²SCAN the crystal has no gap, or one of under 0.1 eV. Heat that electrons carry, which is most of a good metal's, is left out, and so is their scattering of phonons. In our test, InAs, InSb and black phosphorus, whose calculated gaps are under 0.1 eV, came within 13% of their measured conductivities. Cu, TiC and θ-TaN came within 15% of the lattice's part in published calculations that have that scattering, but W was 4 times as high. Al was about 2 to 3.5 times as high as published even without it.", "The strongest bonds set the cubic forces' share, which says little of a loosely held atom.", "The carriers' medians are weighted by the heat that each mode carries, and that of the free path needn't be the product of the other two. These medians follow whichever modes still carry the heat, so more scattering can raise them.", "Branches are counted from the lowest at each wavevector.", "The phonons' mesh has 3,610 wavevectors, and a listed mode's share of the heat is that of all its equivalent wavevectors together. The modes nearest Γ also stand for the longer waves that the mesh misses, so their shares, and those of the lowest frequencies, depend on the mesh.", "Tunnelling between branches is in the conductivity, and is left out of the shares of the heat and of the medians. Tunnelling isn't calculated again for any figure in grains, with one isotope or without four-phonon scattering.", "The grains' walls are taken to scatter every phonon.", "The heat capacity and the diffusivity too are the vibrations' alone.", "The supercells' electrons are smeared by 0.2 eV, which weakens any anomaly that comes from the Fermi surface.", "Wavevectors q are in the reciprocal axes of the conventional cell.", "The values leave out spin–orbit coupling."], "caution": "The crystal's structure or ground state is in some doubt; see the notes after the results.", "structure": {"cell": {"a": 3.442, "c": 11.713}, "sites": [["Ta", "4a", 0, 0, 0], ["As", "4a", 0, 0, 0.4174]], "relaxed_in": "r²SCAN", "starting_structure": "a calculated one from the Materials Project"}, "values": {"conductivity_W_per_m_K": 16, "conductivity_by_axis_W_per_m_K": {"a": 18, "b": 18, "c": 12}, "isotopically_pure_conductivity_W_per_m_K": 16, "conductivity_in_100_nm_grains_W_per_m_K": 8.9, "lattice_thermal_diffusivity_mm2_per_s": 6.7, "isochoric_heat_capacity_MJ_per_m3_K": 2.34, "heat_carriers": {"median_free_path_nm": 68, "median_speed_km_per_s": 2.7, "median_lifetime_ps": 24, "percent_of_heat_capacity_that_carries_half_the_heat": 2.0}, "frequency_below_which_heat_is_carried_cm-1": {"50%": 72, "90%": 133}, "percent_of_heat_by_frequency_cm-1": {"0 to 40": 21, "40 to 60": 18, "60 to 80": 20, "80 to 100": 15, "100 to 120": 11, "120 to 140": 8, "140 to 160": 4, "over 160": 3}, "percent_of_heat_by_branch": {"1": 35, "2": 21, "3": 32, "4": 5, "5": 3, "6": 2, "7 to 12": 3}, "modes_that_carry_the_most_heat": [{"branch": 3, "at": "q = (1/19, 0, 0)", "equivalent_wavevectors": 4, "frequency_cm-1": 26, "speed_km_per_s": 5.1, "lifetime_ps": 190, "percent_of_heat": 3.7}, {"branch": 3, "at": "q = (1/19, 0, 1/5)", "equivalent_wavevectors": 8, "frequency_cm-1": 38, "speed_km_per_s": 4.9, "lifetime_ps": 91, "percent_of_heat": 3.0}, {"branch": 3, "at": "q = (0, 0, 1/5)", "equivalent_wavevectors": 2, "frequency_cm-1": 26, "speed_km_per_s": 4.6, "lifetime_ps": 270, "percent_of_heat": 2.4}, {"branch": 1, "at": "q = (1/19, 0, 1/5)", "equivalent_wavevectors": 8, "frequency_cm-1": 20, "speed_km_per_s": 2.6, "lifetime_ps": 210, "percent_of_heat": 2.0}, {"branch": 3, "at": "q = (2/19, 0, 1/5)", "equivalent_wavevectors": 8, "frequency_cm-1": 59, "speed_km_per_s": 4.8, "lifetime_ps": 74, "percent_of_heat": 1.8}, {"branch": 3, "at": "q = (2/19, 0, 0)", "equivalent_wavevectors": 4, "frequency_cm-1": 52, "speed_km_per_s": 4.9, "lifetime_ps": 110, "percent_of_heat": 1.5}, {"branch": 3, "at": "q = (1/19, 0, 2/5)", "equivalent_wavevectors": 8, "frequency_cm-1": 58, "speed_km_per_s": 4.4, "lifetime_ps": 69, "percent_of_heat": 1.4}, {"branch": 1, "at": "q = (2/19, 1/19, 1/5)", "equivalent_wavevectors": 16, "frequency_cm-1": 35, "speed_km_per_s": 2.7, "lifetime_ps": 72, "percent_of_heat": 1.1}], "heat_capacity_weighted_anharmonic_linewidth_percent_of_frequency": 0.62, "cubic_forces_at_classical_thermal_displacements_percent_of_harmonic": 18, "four_phonon_percent_of_heat_carrying_phonons_scattering": 4, "tunnelling_percent_of_conductivity": 1}, "ground_state": {"method": "r²SCAN", "program": "our DFT code", "energy_above_hull_meV_per_atom": 0, "magnetic_order": "none"}, "notes_on_the_results": {"notes": ["The conductivity would be 5% higher without four-phonon scattering, and 1% lower in the relaxation-time approximation.", "Our own correction for the longest sound waves, which phono3py's mesh samples poorly, gives 7% of the conductivity.", "A separate calculation of its harmonic spectrum, by frozen waves, found no imaginary mode at its own wavevectors.", "The remaining notes are on the crystal's structure and ground state.", "Only estimates put some other structures of this formula higher, so one may still be lower. They rest partly on a stored DFT result in VASP's r²SCAN, shifted by a fit to the scale of our DFT code's r²SCAN, and partly on a structure that a learned potential relaxed, and DFT didn't.", "The ground state's bands, in r²SCAN, touch or overlap only slightly, and that functional can close a real gap."]}, "run_times": {"this_property": ["Drawing of randomly displaced supercells: 1 s on 4 vCPUs (AMD EPYC).", "Our DFT code, r²SCAN single point, 108 runs: from 9 s (20 atoms, 45 k-points) to 1.8 min (32 atoms, 90 k-points) on 16 vCPUs, summing to 36 min.", "Our DFT code, r²SCAN single point, 24 runs: from 18 s (16 atoms, 49 k-points) to 67 s (16 atoms, 4×4×4 k-mesh) on 4 vCPUs, summing to 16 min.", "phono3py and FourPhonon, phonon Boltzmann transport with three-phonon scattering and randomly sampled four-phonon processes, after a fit of force constants to given forces (4 atoms, 3,610 three-phonon q-points): 3.2 min on 16 vCPUs (Intel Xeon).", "Together these used 12 vCPU-hours."]}}